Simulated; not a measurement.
{"step": "SiCl4* → SiCl3* + Cl*", "covered_by": "(CH3)3CN*, 4 in the cell, or 2.4 a nm²", "face": "tetragonal MoSi₂(112)", "about": "Part of a network of reactions for the thermal atomic layer deposition of MoSi2 on itself. The slab was cut from the crystal at rev-vdW-DF2's lattice (a = 3.215, c = 7.867 Å), and is 8.3 Å thick, with its lowest 57% of atoms held and Si outermost. In rev-vdW-DF2 it had the lowest surface energy of 19 endings of 9 low-index faces that aren't polar, each in its smallest cell, at chemical potentials midway between those of the film's equilibria with its two neighbouring solids. In rev-vdW-DF2's tests of this slab with Cl, CO and an adatom, a finer k-mesh than the energies' moved an energy of adsorption by up to 0.02 eV (1.8%), a wider cell (where the site was the same) by 0.03 eV (2.3%), and more held layers by 0.09 eV (7.4%), where the percentages are of those energies' mean size. Its outer atoms shift off their symmetric places, in patterns that lie within 0.02 eV a cell of one another. The film is taken to be this form of the crystal, though it may grow in another, or be amorphous.", "method": "Plane-wave PAW DFT in our DFT code. rev-vdW-DF2 made the structures and vibrations, from starts that learned potentials proposed, and r²SCAN+rVV10, optB88-vdW and RPBE are single points on those structures. optB88-vdW is close kin to rev-vdW-DF2, so their agreement shows little. RPBE has no dispersion, so it binds large fragments too weakly, to the slab and to each other. A star marks what is adsorbed. Energies are electronic, with no zero-point energy unless they say so. PET-MAD ran with D3 dispersion. The slab is Mo32Si80, with its lowest 64 atoms held, in a cell of 1.65 nm² by 27.5 Å, with a dipole correction. Its k-mesh is 2×2 shifted for structures and 2×2 shifted for energies, which are extrapolated from a Gaussian smearing of 0.2 eV. Each energy had a search for lower electronic states. rev-vdW-DF2's also tested for a magnet, and the other methods have spin only where it found one. In a bond or a structure the slab's atoms are marked (s) and the layer's (l), and z is from the slab's highest atom under the layer alone. Atoms count as bonded within 1.22 times the sum of their covalent radii plus 0.1 Å, and hollows of different stacking aren't told apart. Wavenumbers are with the slab held still, so by the reduced mass the stretch of a bond to one of its atoms is too low, by up to about half where that atom is much the lighter. The layer is held still too, so the stretch of a heavy atom's bond to one of its light atoms can be several times too low. The layer's copies are spectators, and whatever the equation names is added to them. Every structure has that same count, which stay whole on the slab but are arranged anew, and its energy is taken against the layer alone, as its own search arranged it, which needn't be the lowest way. What is added can squeeze the spectators into the rest of a small cell, which can cost more than on a wide face at this coverage. Only a metal atom that is added, bare or in a complex, may bond to spectators, and not if one of its ligands is their like. Any other bond to one counts as another species, and so as another step. Whether such a layer would form, or last at a process's temperature, isn't tested here. Each reactant and product is at its lowest found, in a cell of its own with the whole layer. But SiCl4* was sought by landing the free molecule, so a lower form may lie behind a barrier. A path may pass through such a form, and the values still count from the given one.", "the_layer_alone_in_rev-vdW-DF2": {"copies_by_their_bonds": {"N to 1 Mo and 2 Si": 4}}, "search": "The learned potential PET-MAD began 18 scans and 40 guesses with the bonds half made, tried tops in 64 further arrangements of the spectators, and refined the lowest. DFT tried 4 of its lowest paths, and a lower one may exist. Moves between sites, of the spectators too, are taken to be faster than the step.", "known_errors": ["Against 15 barriers of small molecules on Ru, Rh, Ir and NiAl, derived from measurements (three are those of functionals that match molecular beams, one of them RPBE), the mean absolute error was 0.41 eV (46% of the mean size) in rev-vdW-DF2, 0.50 (55%) in r²SCAN+rVV10, 0.35 (39%) in optB88-vdW and 0.16 (18%) in RPBE. On average rev-vdW-DF2 put the 7 from the gas 0.56 eV (77%) too low, the 5 splittings on the surface 0.29 eV (31%) too low and the 3 recombinations 0.28 eV (22%) too high. In rev-vdW-DF2, 29 differences between them of over 0.2 eV (0.87 on average) were 58% off, and 86% had the right sign. So rev-vdW-DF2 missed our pass mark (0.2 eV and 25%, with differences under 50% off and 85% right in sign). RPBE met it. Trends between faces are barely tested. No measured case had a halogen, a precursor or a large ligand, or was on Mo or a silicide.", "That check is of clean faces. Among spectators only two values were checked, water's binding among O on Ru and CO's barrier to burning among O on Rh (with 0.44 of a layer, against the measured 0.5), and the mean absolute error was 0.18 eV (20% of the mean size) in rev-vdW-DF2, 0.33 (37%) in r²SCAN+rVV10, 0.18 (21%) in optB88-vdW and 0.27 (30%) in RPBE. These are too few for a pass.", "A lower arrangement may exist. A fragment that is no step's reactant has seldom had such a start.", "Of 161 random states and tops on covered faces, a search twice as long from another seed found one lower by over 0.1 eV for 29 (18%), by 1.12 eV at most, and only a higher one for 25. It found one for 1 of the 2 that had none.", "In 14 random cases with no spin in the narrower cells, VASP's r²SCAN+rVV10 gave the saddles' heights over their two ends within 0.008 eV of this program's on average (1.0% of their mean size), and 0.04 eV at worst."], "outcome": "The top is a saddle that was converged on DFT's forces, with a negative curvature along its mode. DFT relaxations from its two sides gave the structures before and after it. Those could stop at 0.05 eV/Å, so either may be a shelf and no true minimum.", "top_above_the_reactants_eV": {"covered": {"rev-vdW-DF2": 1.65, "r²SCAN+rVV10": 1.88, "optB88-vdW": 1.55, "RPBE": 1.86, "range": "0.33 eV, 19% of their mean size (0.33 eV without RPBE)"}, "clean": {"r²SCAN+rVV10": 0.95, "optB88-vdW": 0.87, "RPBE": 1.13}}, "top_above_the_free_molecule_eV": {"covered": {"rev-vdW-DF2": 1.24, "r²SCAN+rVV10": 1.46, "optB88-vdW": 0.99, "RPBE": 2.18, "range": "1.19 eV, 81% of their mean size (0.47 eV without RPBE)", "signs": "agree"}, "clean": {"r²SCAN+rVV10": 0.53, "optB88-vdW": 0.36, "RPBE": 1.36}}, "rates": {"about": "By transition-state theory, at kT/h over the highest in free energy of the top and the two sides, with no tunnelling, diffusion or count of equivalent paths. Where two fragments meet, a constant is per site, and is to be multiplied by both coverages. The adsorbate's atoms vibrate harmonically on a rigid slab, with imaginary modes and those under 50 cm⁻¹ raised to that, which understates the entropy of what is loosely bound. They leave out the layer's own vibrations and the entropy of its arrangements. The products apart have no energy here, so no rise to them is counted.", "°C": [200, 300, 400], "forward": {"rev-vdW-DF2_zero_point_change_to_the_top_eV": -0.05, "rev-vdW-DF2_prefactor_over_the_top_at_300_°C_per_s": "1.3e+13", "log10_rate_constant_per_s": {"rev-vdW-DF2": [-4.0, -0.9, 1.2], "r²SCAN+rVV10": [-6.4, -2.9, -0.5], "optB88-vdW": [-3.0, -0.1, 1.9], "RPBE": [-6.3, -2.8, -0.4], "range": [3.4, 2.8, 2.4], "range_without_RPBE": [3.4, 2.8, 2.4]}}, "from_the_gas": {"about": "Of an ideal gas that is trapped at every collision, and then either leaves or takes this step, on 15 sites a nm². It assumes a free way to where the path begins, which may be a ready hole in the layer, so the real chance may be orders of magnitude lower.", "collisions_per_site_and_s_at_10_Pa": [6200.0, 5600.0, 5200.0], "log10_chance_per_collision_if_the_way_in_is_free": {"rev-vdW-DF2": [-16.0, -13.5, -11.7], "r²SCAN+rVV10": [-18.4, -15.5, -13.4], "optB88-vdW": [-13.3, -11.3, -9.8], "RPBE": [-26.0, -21.8, -18.8], "range": [12.7, 10.5, 9.0], "range_without_RPBE": [5.1, 4.2, 3.6]}}}, "in_rev-vdW-DF2": {"apart": {"SiCl4*": "it lies clear of the slab", "Cl*": "Cl to 1 Si"}, "along_the_path": {"before": {"eV_against_the_top_on_the_structures_mesh": -0.5, "parting_Si2–Cl4_Å": 2.04, "bonded": "it lies clear of the slab"}, "top": {"eV_against_the_top_on_the_structures_mesh": 0.0, "parting_Si2–Cl4_Å": 2.57, "bonded": "Cl to 1 Si"}, "after": {"eV_against_the_top_on_the_structures_mesh": -0.08, "parting_Si2–Cl4_Å": 3.22, "bonded": "Cl to 1 Si"}}, "at_the_top": {"bonds_to_the_slab_Å": {"Cl4–Si(s)": [2.37]}, "own_bonds_Å": {"Cl1–Si2": 2.11, "Si2–Cl3": 2.12, "Si2–Cl4": 2.57, "Si2–Cl5": 2.11}, "bader_charge_e": -0.76, "bader_charges_e": {"Cl1": -0.72, "Si2": 2.02, "Cl3": -0.73, "Cl4": -0.6, "Cl5": -0.73}, "work_function_eV": {"the_layer_alone": 3.35, "with_it": 4.59}, "wavenumbers_cm-1": "126i 11 22 33 47 52 75 136 140 155 156 218 400 479 485", "to_the_nearest_spectators_Å": ["Cl4–H(l) 2.61", "Cl4–H(l) 2.77", "Cl4–H(l) 2.95"], "structure_Å": "Cl1 0.00 0.00 5.92; Si2 1.05 -1.49 4.86; Cl3 3.09 -1.13 5.27; Cl4 0.69 -2.09 2.39; Cl5 0.61 -3.31 5.82; Si(s) 0.57 -2.74 0.11; H(l) 2.36 -4.04 2.85; H(l) -1.47 -3.83 2.39; H(l) -2.10 -1.98 3.34"}}, "notes": ["Some of the clean face's values are from a cell of another width.", "In RPBE the reactant lies above the free molecule at this structure, so barriers and rates from that state mean little there."], "doubts": ["Some of these results are doubtful; see the notes after them."], "notes_on_the_results": {"doubts": ["The top, with the layer, moves an atom of the slab by about 0.92 Å, so it doesn't simply lie on the face as that was cut.", "Past the top one product has yet to bond to the surface. DFT didn't follow the rest of the way, so the barrier may be too low."]}, "run_times": ["a search for a fragment's layers with the learned potential PET-MAD (224 atoms): 6,146 s on 16 vCPUs (AMD EPYC).", "anneals by molecular dynamics, and relaxations with a learned potential, and not DFT (168 atoms): 145 s on one shared H100.", "relaxations with a learned potential, and not DFT (168 atoms): 2 s on one shared H100.", "rev-vdW-DF2 relaxation of a slab in our DFT code, 3 runs (168 atoms): 158 to 356 s each on 16 vCPUs (AMD EPYC, Intel Xeon).", "rev-vdW-DF2 single point on a slab in our DFT code, with a search for lower electronic states, 3 runs (168 to 173 atoms): 53 to 307 s each on 16 vCPUs (AMD EPYC).", "a search for a fragment's poses with the learned potential PET-MAD (117 atoms): 539 s on 16 vCPUs (Intel Xeon).", "a search for a step's saddles with the learned potential PET-MAD, 2 runs (117 to 173 atoms): 1,389 to 4,165 s each on 16 vCPUs (AMD EPYC).", "a search for a fragment's poses among spectators with the learned potential PET-MAD (173 atoms): 910 s on 16 vCPUs (Intel Xeon).", "rev-vdW-DF2 search for a saddle and its ends in our DFT code, with the learned potential PET-MAD choosing the steps (173 atoms): 3,283 s on 16 vCPUs (Intel Xeon).", "r²SCAN+rVV10 single point on a slab in our DFT code, with a search for lower electronic states, 2 runs (168 to 173 atoms): 156 to 158 s each on 16 vCPUs (AMD EPYC).", "optB88-vdW single point on a slab in our DFT code, with a search for lower electronic states, 2 runs (168 to 173 atoms): 53 to 71 s each on 16 vCPUs (AMD EPYC, Intel Xeon).", "RPBE single point on a slab in our DFT code, with a search for lower electronic states, 2 runs (168 to 173 atoms): 41 to 81 s each on 16 vCPUs (AMD EPYC, Intel Xeon).", "rev-vdW-DF2 force constants of an adsorbate by finite differences in our DFT code (173 atoms): 1,002 s on 16 vCPUs (Intel Xeon)."]}